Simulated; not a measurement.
{"formula": "Ca4AgAuN2", "space_group": "Amm2", "property": "plasma frequency and Fermi velocity", "method": {"name": "r²SCAN", "program": "The DFT code and BoltzTraP2 26.3.1", "known_error": "In our tests on 28 metals, its plasma frequencies missed the measured ones by 13% in the median and were mostly too high, most of all in the magnets Fe and FeSn, at 1.7 and 2.6 times the measured."}, "notes": ["BoltzTraP2 interpolated the bands from 11248 irreducible k-points. The sums over the Fermi surface are at 300 K, without spin–orbit coupling. The plasma frequency is Drude's, unscreened. All electrons are taken to have one mean free path λ, which isn't calculated. Correlations that make electrons heavier are left out."], "caution": "Some of these results are doubtful; see the notes after them.", "structure": {"cell": {"a": 4.917, "b": 3.543, "c": 18.259}, "sites": [["Ca", "2a", 0, 0, 0], ["Ca", "2a", 0, 0, 0.1775], ["Ca", "2b", 0.5, 0, 0.3891], ["Ca", "2b", 0.5, 0, 0.5669], ["Ag", "2a", 0, 0, 0.8223], ["Au", "2b", 0.5, 0, 0.7447], ["N", "2a", 0, 0, 0.5897], ["N", "2b", 0.5, 0, 0.9764]], "relaxed_in": "r²SCAN", "starting_structure": "a calculated one from the Open Quantum Materials Database"}, "values": {"plasma_frequency_eV": 0.85, "rms_fermi_velocity_1e5_m_per_s": 3.66, "resistivity_times_mean_free_path_1e-16_ohm_m2": 286, "lowest_plasma_frequency_eV": 0.1, "highest_plasma_frequency_eV": 1.08, "resistivity_times_mean_free_path_along_best_axis_1e-16_ohm_m2": 186, "resistivity_times_mean_free_path_along_worst_axis_1e-16_ohm_m2": null}, "ground_state": {"method": "r²SCAN", "program": "dft", "energy_above_hull_meV_per_atom": 0, "magnetic_order": "none"}, "notes_on_the_results": {"notes": ["The plasma frequency is 1.08 eV along a, 0.99 along b and 0.10 along c, with a root mean square of 0.85. On their own k-mesh, these sums have 0.041 states per eV and atom at the Fermi level.", "The resistivity times λ is 186 × 10⁻¹⁶ Ω m² along b, 200 along a and 10000 along c, with a harmonic mean of 286. A product of over 999 isn't given as a value, since it is only rough, and the k-mesh's noise can make it far too low.", "A plasma frequency under 0.2 eV may be mostly the k-mesh's noise.", "In this method it has few carriers, whose number rests on a slight overlap of the bands, so these figures are only rough.", "The remaining notes are on the crystal's structure and ground state.", "The ground state's bands, in r²SCAN, touch or overlap only slightly, and that functional can close a real gap."]}, "run_times": {"this_property": ["r²SCAN single point with band energies (8 atoms, 189 k-points, bands at 96 k-points): 32 s on 4 vCPUs (AMD EPYC).", "r²SCAN single point with band energies, 16 runs (8 atoms, 189 k-points): from 13 s (bands at 239 k-points) to 57 s (bands at 1,573 k-points) on 16 vCPUs (AMD EPYC), summing to 8.7 min.", "BoltzTraP2, band interpolation and Boltzmann transport, 4 runs (8 atoms, 2 bands): from 3 s (96 irreducible k-points) to 14 s (1,573 irreducible k-points) on 4 vCPUs, summing to 23 s.", "BoltzTraP2, band interpolation and Boltzmann transport, 2 runs (8 atoms, 2 bands): 48 s (4,200 irreducible k-points) and 7.3 min (11,248 irreducible k-points) on 32 vCPUs.", "Together these used 6.7 vCPU-hours."]}}